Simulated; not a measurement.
{"formula": "CoSbS", "space_group": "Pbca", "property": "quasiparticle band gap", "method": {"name": "G₀W₀ from r²SCAN with the DFT code's correction for the incomplete basis, without phonons or spin–orbit coupling, but for the values that name the coupling", "program": "The DFT code, with the basis correction from", "known_error": "In our tests on 9 compounds of Fe, Co or Ni, G₀W₀ from r²SCAN with the basis correction and the self-energy's diagonal alone missed 9 measured band gaps by 0.3 eV on average (by 35% in the median) and by 0.4 at worst, and was too wide in 8 and too narrow in 1. Spin–orbit coupling was included in 7 of those tests."}, "notes": ["If the gap lies between d levels of Co, it is among the least sure in GW, and can change by over 0.5 eV with the functional that GW starts from.", "For the gap with spin–orbit coupling, each band edge is moved as the coupling moves it in r²SCAN.", "Coordinates of k are in the reciprocal axes of the conventional cell."], "caution": "Some of these results are doubtful; see the notes after them.", "structure": {"cell": {"a": 5.822, "b": 5.947, "c": 11.643}, "sites": [["Co", "8c", 0.0138, 0.166, 0.1155], ["Sb", "8c", 0.1195, 0.0499, 0.3201], ["S", "8c", 0.1319, 0.6883, 0.5652]], "relaxed_in": "r²SCAN", "starting_structure": "a measured one from the Crystallography Open Database"}, "values": {"band_gap_eV": 0.82, "gap_type": "indirect, but nearly direct", "valence_top_at": "near k = (0, 0.33, 0.33)", "conduction_bottom_at": "Γ", "least_direct_gap_eV": 0.88, "least_direct_gap_at": "near k = (0, 0, 0.33)", "numerical_error_eV": 0.26, "quasiparticle_weight_at_valence_top": 0.7, "quasiparticle_weight_at_conduction_bottom": 0.68, "gap_between_the_same_states_in_r²SCAN_eV": 0.68, "gap_between_the_same_states_with_bare_exchange_eV": 7.1, "band_gap_with_spin_orbit_eV": 0.83, "least_direct_gap_with_spin_orbit_eV": 0.88}, "measured": ["The measured band gap is about 0.62 eV, below 200 K, from the optical absorption edge, on a single crystal, taken here to be of the form with space group Pbca (Yang et al., Physical Review B, 2021).", "A measured gap includes the effects of vibrations and of spin–orbit coupling, which usually narrow it, and an optical one is lower again by the exciton's binding. Where the gap is indirect, a value that isn't said to be direct or indirect may be the lowest direct gap.", "Measured: band gap 0.69 eV (thermal gap from high-temperature resistivity, Arrhenius fit of resistivity).", "Measured: band gap 0.69 eV (polycrystal, Arrhenius slope of the intrinsic resistivity above 700 K).", "Measured: band gap 0.5 eV (pararammelsbergite type, thermal gap, from data above 600 K, resistivity vs temperature)."], "ground_state": {"method": "r²SCAN", "program": "dft", "energy_above_hull_meV_per_atom": 0, "band_gap_eV": 0.64, "band_gap_with_spin_orbit_eV": 0.65, "magnetic_order": "none"}, "notes_on_the_results": {"notes": ["Other k-points, in another valley or along a flat band, lie so near an edge in energy that whether the gap is direct is too close to tell. Taken at face value, the valence band is 0.04 eV lower at the zone-boundary point k = (0, 0, 0.5) than at a point near k = (0, 0.33, 0.33).", "In r²SCAN the valence-band top is at a point near k = (0, 0, 0.39), where G₀W₀'s band is too near its own top to tell which is higher.", "On 18 k-points, with the screening and the empty bands cut off at 100 eV, G₀W₀'s gap is an unconverged 1.13 eV between the final edge states. Extrapolating the mesh, from 8 and 18 points, changes that by −0.01 eV. The DFT code's own correction for the incomplete basis, taken from two further runs on that finer mesh, one without it and one with it and with the program's own choice of bands and screening cutoff, changes it by −0.29 eV. An edge lies between the mesh's points, where the correction is interpolated. The numerical error is about ±0.26 eV, mostly from the basis. The basis's share of that error isn't measured for this crystal, but is taken as 40% of the correction, and at least 0.25 eV.", "The compact d levels of Co converge very slowly with the basis in GW, so where they form a band edge, the gap rests on the DFT code's correction for that basis, and may be off by a few tenths of an eV. Its accuracy isn't established for Co, where the error may be larger.", "Spin–orbit coupling changes r²SCAN's gap by under 0.02 eV.", "As is usual, this G₀W₀ takes only the self-energy's diagonal, and linearises the quasiparticle equation. The weights Z are from the runs without the basis correction.", "The DFT code gives the quasiparticle levels and their correction for the basis, and our own scripts extrapolate them in k-points and interpolate them onto a denser mesh of k-points."]}, "run_times": {"this_property": ["G₀W₀@r²SCAN quasiparticle energies with their ground state, 2 runs (24 atoms, 1,067 bands, 100 eV screening cutoff): 30 s (8 k-points) and 53 s (18 k-points) on 16 vCPUs (AMD EPYC).", "r²SCAN single point with band energies, 2 runs (24 atoms, 64 k-points): 23 s (bands at 3 k-points) and 40 s (bands at 7 k-points) on 4 vCPUs (Intel Xeon).", "G₀W₀@r²SCAN quasiparticle energies without the basis correction, with their ground state (24 atoms, 18 k-points, 1,067 bands, 100 eV screening cutoff): 2.0 min on 16 vCPUs (Intel Xeon).", "G₀W₀@r²SCAN quasiparticle energies with the basis correction, with their ground state (24 atoms, 18 k-points, 705 bands, 100 eV screening cutoff): 1.8 min on 16 vCPUs (Intel Xeon).", "r²SCAN+SOC single point with band energies (24 atoms, 48 k-points, with a search for the band edges over many further k-points): 44 s on 16 vCPUs (AMD EPYC).", "Together these used 1.7 vCPU-hours."]}}